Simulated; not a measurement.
{"formula": "TlSrO2Cl", "space_group": "P2_1/m", "property": "effective masses", "method": {"name": "r²SCAN without spin–orbit coupling or phonons, as the bare bands' conductivity masses, averaged over each edge's carriers at 300 K", "program": "The DFT code and BoltzTraP2 26.3.1", "known_error": "We have no test on bands as narrow as its holes', whose masses depend strongly on the functional, and whose real carriers often hop as small polarons, while in our tests the electrons' masses of 12 semiconductors were 8% off HSE06's."}, "notes": ["A carrier's mass is the harmonic mean over directions.", "The distance to the next band is the least at one k-point, among the states within 0.1 eV of the edge.", "Values are capped at 50 mₑ. A heavier mass is only rough, and the interpolation's noise can make it far too light.", "Coordinates of k are in the reciprocal axes of the conventional cell.", "The remaining notes are on the crystal's structure and ground state.", "The gap in r²SCAN is typically 20 to 30% too narrow, by our tests."], "caution": "Some of these results are doubtful; see the notes after them.", "structure": {"cell": {"a": 6.684, "b": 4.311, "c": 8.238, "beta": 95.95}, "sites": [["Tl", "2e", 0.059, 0.25, 0.1475], ["Sr", "2e", 0.2202, 0.25, 0.6154], ["Cl", "2e", 0.4568, 0.25, 0.3068], ["O", "2e", 0.0949, 0.25, 0.9029], ["O", "2e", 0.9695, 0.25, 0.3743]], "relaxed_in": "r²SCAN", "starting_structure": "a calculated one from the Alexandria database"}, "values": {"electron_mass_mₑ": 0.7, "electron_masses_by_direction_mₑ": {"normal to the ab plane": 0.6, "along b": 0.73, "along a": 0.81}, "electron_density_of_states_mass_mₑ": 0.68, "effective_density_of_conduction_states_at_300_K_per_cm3": 1.4e+19, "conduction_bottom_at": "Γ", "distance_to_the_next_conduction_band_eV": 1.42, "hole_mass_mₑ": 4.7, "hole_masses_by_direction_mₑ": {"along b": 2.4, "at 2° from c": 5.0, "at 2° from the normal to the bc plane": "over 50"}, "hole_density_of_states_mass_mₑ": 13, "effective_density_of_valence_states_at_300_K_per_cm3": 1.1e+21, "valence_top_at": "near k = (0.33, 0.43, 0)", "distance_to_the_next_valence_band_eV": 0.0}, "ground_state": {"method": "r²SCAN", "program": "dft", "energy_above_hull_meV_per_atom": 61, "magnetic_order": "none"}, "notes_on_the_results": {"notes": ["Holes, whose edge lies at a point near k = (0.33, 0.43, 0): 2.37 mₑ along b, 5.00 at 2° from c and 67 at 2° from the normal to the bc plane, with a harmonic mean of 4.72. Their density-of-states mass, with all bands and valleys, is 12.5 mₑ. At the edge's own wavevector, the next band lies 0.08 eV lower. Among the states within 0.1 eV of the edge, that vertical distance falls to zero.", "HSE06 puts the valence top at zone-boundary point k = (0, 0.5, 0), so the holes' masses may differ from these.", "The remaining notes are on the crystal's structure and ground state.", "Another structure of this formula, one from our own calculations in space group C2/m, lies 50 meV per atom below the crystal."]}, "run_times": {"this_property": ["r²SCAN single point with band energies, 2 runs (10 atoms, 48 k-points): 8 s (bands at 64 k-points) and 9 s (bands at 1 k-point) on 4 vCPUs.", "r²SCAN single point with band energies, 5 runs (10 atoms, 48 k-points): from 3 s (bands at 105 k-points) to 14 s (bands at 320 k-points) on 16 vCPUs, summing to 39 s.", "BoltzTraP2, band interpolation and Boltzmann transport (10 atoms, 5 bands, 677 irreducible k-points): 22 s on 4 vCPUs (AMD EPYC).", "Together these used 13 vCPU-minutes."]}}